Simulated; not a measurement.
{"formula": "Ca5Ga2Ge", "space_group": "I4/mcm", "property": "relaxed structure and formation energy", "method": {"name": "r²SCAN", "program": "dft", "known_error": "On alloys and other crystals with few anions or none in our tests, it missed measured formation enthalpies by 0.05 eV per atom and volumes by 1.5% on average. Its competing phases and elements may have used any of our builds. Put on one zero, their energies agreed within 0.13 meV per atom in nine of ten, but about one magnetic run in fifty ended in another state."}, "notes": ["A learned potential took the relaxation's first steps, and DFT finished it. No distortion of lower symmetry was looked for, except any that an order of spins or orbitals brings, so the crystal may be unstable against one.", "The hull is built from a list of measured and predicted phases of these elements, in the same method. Most of those were relaxed by a learned potential and then loosely by DFT, which in a few left the potential's cell as it was.", "The states at the Fermi level are averaged over about 0.1 eV.", "A label such as Ca1 counts that element's sites, in the structure's order.", "The formation energy is relative to fcc Ca, α-Ga and diamond Ge.", "Our list of phases has no other structure of this formula, so none was compared."], "caution": "Some of these results are doubtful; see the notes after them.", "values": {"formation_energy_eV_per_atom": -0.516, "energy_above_hull_meV_per_atom": 44, "cohesive_energy_eV_per_atom": 3.01, "band_gap_eV": 0.0, "states_at_fermi_level_per_eV_per_atom": 0.64, "unenhanced_sommerfeld_coefficient_mJ_per_K2_per_mol_of_atoms": 1.5, "density_g_per_cm3": 3.03, "volume_Å3_per_atom": 28.3, "magnetic_order": "ferromagnetic", "kind_of_order_is_decided_in_this_method": false, "net_moment_μB_per_formula_unit": 0.64, "dimensions_of_bonding": 3, "is_polar": false, "nearest_neighbours_Å": {"Ga–Ga": 2.45, "Ca–Ga": 3.14, "Ca–Ge": 3.28}, "neighbours": {"Ca1": "4 Ga at 3.18 Å, 8 Ca at 3.57 Å and 2 Ge at 3.66 Å", "Ca2": "3 Ga (2 at 3.14 and 1 at 3.15 Å), 2 Ge at 3.28 Å and 11 Ca at 3.50 to 4.21 Å", "Ga": "1 Ga at 2.45 Å and 8 Ca (4 at 3.14, 2 at 3.15 and 2 at 3.18 Å)", "Ge": "10 Ca (8 at 3.28 and 2 at 3.66 Å)"}, "lowest_mixture_of_other_formulas": [{"formula": "Ca8Ga7", "space_group": "P2_13", "share_of_atoms": 0.399, "formation_energy_eV_per_atom": -0.519, "structure_is_by_analogy": true}, {"formula": "Ca2Ge", "space_group": "Pnma", "share_of_atoms": 0.375, "formation_energy_eV_per_atom": -0.723, "structure_is_from": "the Materials Project"}, {"formula": "Ca28Ga11", "space_group": "Imm2", "share_of_atoms": 0.226, "formation_energy_eV_per_atom": -0.362, "structure_is_from": "the Materials Project"}], "energy_above_that_mixture_meV_per_atom": 44}, "structure": {"cell": {"a": 7.86, "c": 14.657}, "sites": [["Ca", "4c", 0, 0, 0], ["Ca", "16l", 0.179, 0.679, 0.1434], ["Ga", "8h", 0.3897, 0.8897, 0], ["Ge", "4a", 0, 0, 0.25]], "relaxed_in": "r²SCAN", "before_relaxation": {"source": "a calculated one from the Alexandria database", "space_group": "I4/mcm", "cell": {"a": 7.91, "c": 14.633}, "sites": [["Ca", "4c", 0, 0, 0], ["Ca", "16l", 0.1777, 0.6777, 0.1439], ["Ga", "8h", 0.3876, 0.8876, 0], ["Ge", "4a", 0, 0, 0.25]]}}, "notes_on_the_results": {"notes": ["The relaxed crystal is itself among the listed phases, one from Alexandria.", "The magnetic order is undecided, since the lowest states are too close to rank with confidence. DFT often gives a metal weak moments that the real one lacks, so this one's may not be real."]}, "run_times": {"relaxation_and_ground_state": ["The learned potential PET-MAD, first guess at the structure, which DFT may not use (16 atoms): 16 s on 4 vCPUs (AMD EPYC).", "r²SCAN single point, 8 runs (16 atoms): from 10 s (75 k-points, light settings) to 49 s (75 k-points, spin-polarised, light settings) on 4 vCPUs (AMD EPYC), summing to 3.4 min.", "r²SCAN single point, 4 runs (16 atoms, spin-polarised): from 24 s to 49 s (both of those: 75 k-points, light settings) on 16 vCPUs, summing to 2.1 min.", "r²SCAN relaxation, 2 runs (16 atoms, 5×5×5 k-mesh): 11 s (4 steps) and 31 s (spin-polarised, 5 steps) on 16 vCPUs (AMD EPYC).", "r²SCAN single point with band energies (16 atoms, 200 k-points, bands at 61 k-points, spin-polarised): 39 s on 16 vCPUs (AMD EPYC).", "Together these used 69 vCPU-minutes."]}}